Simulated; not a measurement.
{"formula": "PbCu3V2O8Cl2", "space_group": "Ibam", "property": "relaxed structure and formation energy", "method": {"name": "r²SCAN", "program": "dft", "known_error": "On oxides and halides in our tests, it missed measured formation enthalpies by 0.07 eV per atom and volumes by 1% on average. Its competing phases and elements may have used any of our builds. Put on one zero, their energies agreed within 0.13 meV per atom in nine of ten, but about one magnetic run in fifty ended in another state."}, "notes": ["A learned potential took the relaxation's first steps, and DFT finished it. No distortion of lower symmetry was looked for, except any that an order of spins or orbitals brings, so the crystal may be unstable against one.", "The values with spin–orbit coupling rest on a further run, with no atom moved and the spins started along c. All the others leave it out. In our tests on four compounds of Pb, formation energies lay 0.12 eV per atom below measured enthalpies on average without the coupling, and 0.03 below with it.", "The hull is built from a list of measured and predicted phases of these elements, in the same method. Most of those were relaxed by a learned potential and then loosely by DFT, which in a few left the potential's cell as it was.", "In our tests the cohesive energies of 22 transition metals missed by 0.4 eV per atom on average, and a compound carries its elements' errors in proportion.", "Without spin–orbit coupling, which lowers free atoms of Tl, Pb, Bi and Po, the cohesive energy is too high.", "A label such as Cu1 counts that element's sites, in the structure's order.", "r²SCAN binds monovalent Cu in oxides too weakly against divalent Cu and the metal, by about 0.1 eV for each Cu atom in our test against measurement. So it makes Cu₂O unstable against CuO and Cu, though the real one is stable. r²SCAN binds monovalent Cu in halides too weakly against divalent Cu and the metal, by 0.3 to 0.5 eV for each Cu atom in our tests against measurement. So it makes the real CuCl, CuBr and CuI unstable, and halides with less Cu too stable.", "Its gap is called direct or indirect in the zone of the magnetic cell, which is twice as large as the crystal's primitive cell and folds its bands.", "r²SCAN can choose the wrong magnetic order, or give one to a crystal that really has none."], "caution": "Some of these results are doubtful; see the notes after them.", "structure": {"cell": {"a": 8.927, "b": 11.133, "c": 9.29}, "sites": [["Pb", "4a", 0, 0, 0.25], ["Cu", "4d", 0.5, 0, 0], ["Cu", "8j", 0.2495, 0.3294, 0], ["V", "8g", 0, 0.2955, 0.25], ["O", "16k", 0.098, 0.3897, 0.1343], ["O", "16k", 0.1145, 0.2023, 0.3433], ["Cl", "8j", 0.1875, 0.0842, 0]], "relaxed_in": "r²SCAN", "before_relaxation": {"source": "a measured one from the Crystallography Open Database", "space_group": "Ibam", "cell": {"a": 9.005, "b": 11.046, "c": 9.349}, "sites": [["Pb", "4a", 0, 0, 0.25], ["Cu", "4d", 0.5, 0, 0], ["Cu", "8j", 0.249, 0.3284, 0], ["V", "8g", 0, 0.2955, 0.25], ["O", "16k", 0.0981, 0.3893, 0.1354], ["O", "16k", 0.1129, 0.2015, 0.3435], ["Cl", "8j", 0.1884, 0.0834, 0]]}}, "values": {"formation_energy_eV_per_atom": -1.66, "energy_above_hull_meV_per_atom": 0, "cohesive_energy_eV_per_atom": 4.73, "band_gap_eV": 0.94, "gap_is_direct": false, "least_direct_gap_eV": 0.97, "density_g_per_cm3": 5.03, "volume_Å3_per_atom": 14.43, "magnetic_order": "antiferromagnetic", "kind_of_order_is_decided_in_this_method": true, "net_moment_μB_per_formula_unit": 0.0, "formation_energy_with_spin_orbit_eV_per_atom": -1.638, "band_gap_with_spin_orbit_eV": 0.93, "dimensions_of_bonding": 3, "is_polar": false, "nearest_neighbours_Å": {"V–O": 1.69, "Cu–O": 1.93, "Pb–O": 2.62, "Cu–Cl": 2.79}, "neighbours": {"Pb": "4 O at 2.62 Å and 4 Cl at 3.01 Å", "Cu1": "4 O at 1.96 Å, 2 Cu at 2.93 Å and 2 Cl at 2.94 Å", "Cu2": "4 O (2 at 1.93 and 2 at 1.96 Å) and 2 Cl at 2.79 and 2.89 Å [CuO₄Cl₂ octahedron, uneven bonds, angles 78 to 101°]", "V": "4 O (2 at 1.69 and 2 at 1.74 Å) [VO₄ tetrahedron, angles 105 to 112°]", "O1": "1 V at 1.74 Å and 2 Cu at 1.96 Å", "O2": "1 V at 1.69 Å, 1 Cu at 1.93 Å (V–O–Cu 151°) and 1 Pb at 2.62 Å", "Cl": "3 Cu (1 at 2.79, 1 at 2.89 and 1 at 2.94 Å) and 2 Pb at 3.01 Å"}, "shortest_distances_of_other_pairs_Å": {"Cu–V": 3.24, "Pb–V": 3.29, "Pb–Cu": 3.74}, "lowest_mixture_of_other_formulas": [{"formula": "Cu2V2O7", "space_group": "C2/c", "share_of_atoms": 0.688, "formation_energy_eV_per_atom": -1.888, "structure_is_from": "the Materials Project"}, {"formula": "PbCl2", "space_group": "Pnma", "share_of_atoms": 0.188, "formation_energy_eV_per_atom": -1.399, "structure_is_from": "the Materials Project"}, {"formula": "CuO", "space_group": "C2/c", "share_of_atoms": 0.125, "formation_energy_eV_per_atom": -0.771, "structure_is_from": "the Materials Project"}], "energy_above_that_mixture_meV_per_atom": -3}, "measured": ["Measured at an unlisted temperature: a = 9.005 Å, b = 11.046 Å and c = 9.349 Å (Siidra et al., The Canadian Mineralogist, 2007; COD 9010623). The relaxed volume is 0.7% smaller. In the measured cell, the relaxed fractional coordinates put every atom within 0.02 Å of its measured place.", "Measured: density 4.81 g/cm³ (leningradite, single crystal, measured specific gravity).", "Measured: volume 14.53 Å³/atom (diffraction)."], "notes_on_the_results": {"notes": ["Through its 4 O and 4 Cl, Pb shares edges with 2 Pb, 4 Cu and 2 V, and corners with 8 Cu. Through its 4 O and 2 Cl, Cu1 shares faces with 2 Cu, and corners with 4 Pb, 2 Cu (Cu–Cl–Cu 97°) and 4 V. Through its 4 O and 2 Cl, Cu2 shares a face with 1 Cu, edges with 2 Pb, and corners with 2 Pb, 3 Cu (Cu–Cl–Cu 97 to 157°) and 4 V. Through its 4 O, V shares an edge with 1 Pb, and corners with 6 Cu.", "The formation energy is relative to fcc Pb, fcc Cu, bcc V, O₂ molecules and Cl₂ molecules.", "Learned potentials relaxed some other structures of this formula and put them higher, and DFT didn't calculate them, so one may still be lower.", "The relaxed crystal is itself among the listed phases, one from the Materials Project, and the Materials Project or the COD lists a sample in its space group.", "Without a U, the gap in r²SCAN of a compound with moments on an open d shell can be several times too narrow."]}, "run_times": {"relaxation_and_ground_state": ["The learned potential PET-OMat, first guess at the structure, which DFT may not use (32 atoms): 13 s on 4 vCPUs (AMD EPYC).", "r²SCAN single point, 21 runs (spin-polarised): from 14 s (32 atoms, 3×3×3 k-mesh) to 97 s (64 atoms, 24 k-points, light settings) on 16 vCPUs, summing to 9.7 min.", "r²SCAN single point (32 atoms, 48 k-points, light settings): 22 s on 4 vCPUs (AMD EPYC).", "r²SCAN relaxation, 4 runs (spin-polarised): from 30 s (32 atoms, 96 k-points, 2 steps) to 63 s (64 atoms, 48 k-points, 4 steps) on 16 vCPUs (AMD EPYC), summing to 3.0 min.", "r²SCAN single point with band energies, 3 runs (64 atoms, spin-polarised): from 58 s (3×3×3 k-mesh, bands at 13 k-points) to 2.2 min (48 k-points, bands at 54 k-points) on 16 vCPUs (AMD EPYC), summing to 4.4 min.", "r²SCAN+SOC single point with band energies (64 atoms, 3×3×3 k-mesh, bands at 13 k-points): 3.1 min on 16 vCPUs (AMD EPYC).", "Together these used 5.4 vCPU-hours."]}}